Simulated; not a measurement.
{"formula": "Sr2InSn2", "space_group": "C2/m", "property": "plasma frequency and Fermi velocity", "method": {"name": "r²SCAN", "program": "The DFT code and BoltzTraP2 26.3.1", "known_error": "In our tests on 28 metals, its plasma frequencies missed the measured ones by 13% in the median and were mostly too high, most of all in the magnets Fe and FeSn, at 1.7 and 2.6 times the measured."}, "notes": ["BoltzTraP2 interpolated the bands from 3727 irreducible k-points. The sums over the Fermi surface are at 300 K, without spin–orbit coupling. The plasma frequency is Drude's, unscreened. All electrons are taken to have one mean free path λ, which isn't calculated. Correlations that make electrons heavier are left out."], "caution": "Some of these results are doubtful; see the notes after them.", "structure": {"cell": {"a": 12.509, "b": 4.944, "c": 11.664, "beta": 116.14}, "sites": [["Sr", "4i", 0.0054, 0, 0.1732], ["Sr", "4i", 0.178, 0, 0.6051], ["In", "4i", 0.3045, 0, 0.1533], ["Sn", "4i", 0.3471, 0, 0.9214], ["Sn", "4i", 0.4638, 0, 0.6071]], "relaxed_in": "r²SCAN", "starting_structure": "a calculated one from the Alexandria database"}, "values": {"plasma_frequency_eV": 1.38, "rms_fermi_velocity_1e5_m_per_s": 3.03, "resistivity_times_mean_free_path_1e-16_ohm_m2": 86.1, "lowest_plasma_frequency_eV": 1.25, "highest_plasma_frequency_eV": 1.45, "resistivity_times_mean_free_path_along_best_axis_1e-16_ohm_m2": 79.9, "resistivity_times_mean_free_path_along_worst_axis_1e-16_ohm_m2": 95.4}, "ground_state": {"method": "r²SCAN", "program": "dft", "energy_above_hull_meV_per_atom": 43, "magnetic_order": "none"}, "notes_on_the_results": {"notes": ["The plasma frequency is 1.45 eV along b, 1.44 at 10° from [10−1] and 1.25 at 6° from [101], with a root mean square of 1.38. On their own k-mesh, these sums have 0.26 states per eV and atom at the Fermi level.", "The resistivity times λ is 79.9 × 10⁻¹⁶ Ω m² along b, 84.5 at 12° from [10−1] and 95.4 at 8° from [101], with a harmonic mean of 86.1.", "In this method it has few carriers, whose number rests on a slight overlap of the bands, so these figures are only rough."]}, "run_times": {"this_property": ["r²SCAN single point with band energies, 10 runs (10 atoms, 144 k-points): from 11 s (bands at 69 k-points) to 82 s (bands at 1,863 k-points) on 16 vCPUs (AMD EPYC), summing to 6.2 min.", "BoltzTraP2, band interpolation and Boltzmann transport, 4 runs (10 atoms): from 3 s (4 bands, 69 irreducible k-points) to 11 s (6 bands, 1,412 irreducible k-points) on 4 vCPUs (AMD EPYC), summing to 21 s.", "BoltzTraP2, band interpolation and Boltzmann transport (10 atoms, 6 bands, 3,727 irreducible k-points): 55 s on 32 vCPUs (AMD EPYC).", "Together these used 2.2 vCPU-hours."]}}